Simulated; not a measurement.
{"formula": "EuHfO3Cl", "space_group": "C2/m", "property": "Mössbauer parameters", "of": {"nucleus": "151Eu"}, "method": {"name": "r²SCAN", "program": "dft", "known_error": "In our tests its isomer shifts missed 26 measured ones by 1.3 mm/s on average, of a range of 14."}, "notes": ["The parameters are for atoms at rest. Velocities are for the γ ray of 21.54 keV. The coupling is eQVzz, for the ground level's tabulated quadrupole moment Q of +903 mb (Stone, IAEA, INDC(NDS)-0833, 2021).", "The isomer shift is against EuF₃, from the density at the nucleus by a straight line that is fitted to the measured shifts of 26 sites. It spreads the shifts of Eu(II) about half as widely again as they are measured. For Eu(III) it has held only in oxides and a fluoride. Beside Cl and Br, r²SCAN left that ion partly divalent, and its shift 4 mm/s too low. We haven't compared this nucleus's calculated couplings with measured ones.", "Spin–orbit coupling is left out, which can move the gradients at and beside Eu and Hf. In our tests it moved some heavy elements' by next to nothing, and Bi's in Bi₂Se₃ by over half.", "The gradients are those of the magnetic state, whose order, uneven filling of the orbitals or slight distortion can give a site a gradient or an asymmetry that the structure's symmetry forbids.", "The remaining notes are on the crystal's structure and ground state.", "r²SCAN puts Eu's filled 4f levels too high, which narrows the gap of a compound of divalent Eu or closes it, and its volume can be 5% too small. It also binds trivalent Eu too weakly, by about 0.6 eV for each Eu atom beyond its usual error, in our test against measurement.", "Beside the open 4f shell of trivalent Ce, Eu or Yb, the gap in r²SCAN usually opens at the 4f levels, and was 4 to 8 times too narrow in our tests on five oxides.", "r²SCAN can choose the wrong magnetic order, or give one to a crystal that really has none."], "caution": "The crystal's structure or ground state is in some doubt; see the notes after the results.", "values": {"sites": {"Eu": {"isomer_shift_mm_per_s": 0.8, "quadrupole_coupling_mm_per_s": null}}}, "structure": {"cell": {"a": 10.429, "b": 4.001, "c": 10.18, "beta": 108.22}, "sites": [["Eu", "4i", 0.2233, 0, 0.1965], ["Hf", "4i", 0.3833, 0, 0.5729], ["O", "4i", 0.1718, 0, 0.4313], ["O", "4i", 0.3483, 0, 0.7574], ["O", "4i", 0.4161, 0, 0.3749], ["Cl", "4i", 0.1134, 0, 0.8997]], "relaxed_in": "r²SCAN", "starting_structure": "a calculated one, made by putting other elements into a structure from the Materials Project or the Crystallography Open Database and relaxing it with the learned potential PET-OMat"}, "ground_state": {"method": "r²SCAN", "program": "dft", "energy_above_hull_meV_per_atom": 30, "magnetic_order": "ferromagnetic", "kind_of_order_is_decided_in_this_method": false}, "notes_on_the_results": {"notes": ["At Eu the calculation gives a quadrupole coupling eQVzz of +22.14 mm/s, from Vzz = +17.6 at 64° to its shortest bond (to O) and η = 0.66, with Vzz in 10²¹ V/m².", "No quadrupole coupling is given as a value, since the f shell isn't half full, and this calculation can't be relied on for which of its orbitals are filled.", "No hyperfine field is given, since in our tests at Eu and Gd its contact part was 3 to 8 times the whole measured field.", "The remaining notes are on the crystal's structure and ground state.", "Its Eu has a moment of about 6 μB, which marks it as trivalent, or nearly so. The real trivalent ion has no moment in its ground state, since its orbital moment, which is left out here, cancels its spin. r²SCAN also puts its one empty majority-spin 4f level at or just above the Fermi level, which closes any real gap or makes it far too narrow.", "The magnetic order is undecided, since the lowest states are too close to rank with confidence.", "The gap depends on the order: in r²SCAN and on the same k-points, another state, with opposed spins and no net moment, has a gap that is 0.08 eV wider."]}, "run_times": {"this_property": ["r²SCAN single point with electric field gradients (12 atoms, 200 k-points, spin-polarised): 65 s on 16 vCPUs (Intel Xeon)."]}}